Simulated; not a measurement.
{"formula": "PtBi2", "space_group": "P31m", "property": "plasma frequency and Fermi velocity", "method": {"name": "r²SCAN+rVV10", "program": "The DFT code and BoltzTraP2 26.3.1", "known_error": "In our tests on 28 metals, its plasma frequencies missed the measured ones by 13% in the median and were mostly too high, most of all in the magnets Fe and FeSn, at 1.7 and 2.6 times the measured."}, "notes": ["BoltzTraP2 interpolated the bands from 814 irreducible k-points. The sums over the Fermi surface are at 300 K, without spin–orbit coupling. The plasma frequency is Drude's, unscreened. All electrons are taken to have one mean free path λ, which isn't calculated. Correlations that make electrons heavier are left out.", "The remaining notes are on the crystal's structure and ground state.", "A real form can lie above another if it is made at high pressure or temperature. DFT can also misrank two forms, as r²SCAN puts rutile above anatase, and hcp Co above bcc."], "values": {"plasma_frequency_eV": 3.29, "rms_fermi_velocity_1e5_m_per_s": 5.97, "resistivity_times_mean_free_path_1e-16_ohm_m2": 29.9, "lowest_plasma_frequency_eV": 2.88, "highest_plasma_frequency_eV": 3.98, "resistivity_times_mean_free_path_along_best_axis_1e-16_ohm_m2": 23.7, "resistivity_times_mean_free_path_along_worst_axis_1e-16_ohm_m2": 34.3}, "structure": {"cell": {"a": 6.596, "c": 6.213}, "sites": [["Pt", "3c", 0.2652, 0, 0], ["Bi", "1a", 0, 0, 0.3385], ["Bi", "2b", "1/3", "2/3", 0.2174], ["Bi", "3c", 0.6123, 0, 0.729]], "relaxed_in": "r²SCAN+rVV10", "starting_structure": "a calculated one from the Materials Project"}, "ground_state": {"method": "r²SCAN+rVV10", "program": "dft", "energy_above_hull_meV_per_atom": 51, "magnetic_order": "none"}, "notes_on_the_results": {"notes": ["The plasma frequency is 2.88 eV in the ab plane and 3.98 along c, with a root mean square of 3.29. On their own k-mesh, these sums have 0.30 states per eV and atom at the Fermi level.", "The resistivity times λ is 34.3 × 10⁻¹⁶ Ω m² in the ab plane and 23.7 along c, with a harmonic mean of 29.9.", "The remaining notes are on the crystal's structure and ground state.", "The crystal lies 51 meV per atom above another structure of this formula, one from the Materials Project in space group Pbca."]}, "run_times": {"this_property": ["r²SCAN+rVV10 single point with band energies, 7 runs (9 atoms, 252 k-points): from 10 s (bands at 52 k-points) to 77 s (bands at 814 k-points) on 16 vCPUs (AMD EPYC), summing to 3.6 min.", "BoltzTraP2, band interpolation and Boltzmann transport, 4 runs (9 atoms, 5 bands): from 9 s (52 irreducible k-points) to 16 s (814 irreducible k-points) on 4 vCPUs (Intel Xeon), summing to 45 s.", "Together these used 61 vCPU-minutes."]}}